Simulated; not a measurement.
{"formula": "Y3Sn5Bi2", "space_group": "Cmmm", "property": "electric field gradients and quadrupole couplings", "method": {"name": "r²SCAN+rVV10", "program": "dft", "known_error": "In our tests on 74 crystals, 83 quadrupole couplings of various elements lay typically 10% from the measured ones, and within 25% four times in five, though small ones can be far off."}, "notes": ["The gradients are for atoms at rest. Vzz is the tensor's principal value of largest size. A coupling is the size of eQVzz/h, for the isotope's tabulated quadrupole moment Q (Stone, IAEA, INDC(NDS)-0833, 2021, and for Bi arXiv:2503.19488). A site's number counts its element's sites in the structure's order. The gradients are calculated with harder PAW data than usual, which can change the gradients at elements other than Bi by about a tenth.", "Spin–orbit coupling is left out, which can move the gradients at and beside Sn and Bi. In our tests it moved some heavy elements' by next to nothing, and Bi's in Bi₂Se₃ by over half."], "caution": "Some of these results are doubtful; see the notes after them.", "structure": {"cell": {"a": 4.51, "b": 26.734, "c": 4.456}, "sites": [["Y", "2a", 0, 0, 0], ["Y", "4j", 0, 0.3107, 0.5], ["Sn", "2c", 0.5, 0, 0.5], ["Sn", "4i", 0, 0.2129, 0], ["Sn", "4i", 0, 0.4036, 0], ["Bi", "4j", 0, 0.0961, 0.5]], "relaxed_in": "r²SCAN+rVV10", "starting_structure": "a calculated one, made by putting other elements into a structure from the Materials Project or the Crystallography Open Database and relaxing it with the learned potential PET-OMat"}, "values": {"sites": {"Y1": {"Vzz_1e21_V_per_m2": -0.41, "asymmetry": 0.08}, "Y2": {"Vzz_1e21_V_per_m2": -0.02}, "Sn1": {"Vzz_1e21_V_per_m2": 32.5, "asymmetry": 0.03}, "Sn2": {"Vzz_1e21_V_per_m2": -18.4, "asymmetry": 0.83}, "Sn3": {"Vzz_1e21_V_per_m2": -13.3, "asymmetry": 0.28}, "Bi": {"Vzz_1e21_V_per_m2": -24.1, "asymmetry": 0.04, "Vzz_axis": "along b", "isotope": "209Bi", "quadrupole_coupling_size_MHz": 245, "highest_NQR_line_MHz": 40.9}}}, "ground_state": {"method": "r²SCAN+rVV10", "program": "dft", "energy_above_hull_meV_per_atom": 93, "magnetic_order": "none"}, "notes_on_the_results": {"notes": ["By Löwdin's projections, Bi's p orbital along the axis of Vzz holds 1.17 electrons, and the two across it 1.03 each on average. These counts move charge from anions to cations, so they compare only between sites with like neighbours, and to about 0.03 electron. In our tests an imbalance of under 0.2 electron followed the gradient poorly.", "At Y1, Y2, Sn1, Sn2 and Sn3, a coarser mesh of k-points may change the gradient by up to a quarter, or by 0.04 × 10²¹ V/m² where it is small.", "At Y2 the asymmetry comes out as 0.11. Only Vzz is given as a value, and it shows only that the gradient is near zero, since in a metal so small a one may be mostly the k-mesh's noise.", "Where the asymmetry is near 1, Vzz's sign and axis say little."]}, "run_times": {"this_property": ["r²SCAN+rVV10 single point with electric field gradients, 2 runs (10 atoms, 800 eV cutoff): 37 s (720 k-points) and 2.0 min (1,440 k-points) on 16 vCPUs.", "r²SCAN+rVV10 single point (10 atoms, 324 k-points): 13 s on 16 vCPUs (AMD EPYC).", "Together these used 46 vCPU-minutes."]}}